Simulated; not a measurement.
{"formula": "KMg4As3", "space_group": "R-3m", "property": "spin–orbit splittings at the band edges", "method": {"name": "r²SCAN with spin–orbit coupling", "program": "dft", "known_error": "In our tests on 11 semiconductors with no atom heavier than tellurium, r²SCAN's split-off energies were typically 5% under the measured ones (in Carrier and Wei, arXiv:cond-mat/0403409), while its gaps are usually too narrow, and its spin splittings have had only one test against measurement (Sakano et al., arXiv:1205.3005)."}, "notes": ["The bands, and so the gap, were made self-consistent with spin–orbit coupling, with no atom moved.", "The crystal has an inversion, which with time reversal keeps every level twofold, so no band's spins are split.", "The remaining notes are on the crystal's structure and ground state.", "The gap in r²SCAN+rVV10 is typically 20 to 30% too narrow, by our tests."], "structure": {"cell": {"a": 4.393, "c": 35.579}, "sites": [["K", "3a", 0, 0, 0], ["Mg", "6c", 0, 0, 0.1976], ["Mg", "6c", 0, 0, 0.4124], ["As", "3b", 0, 0, 0.5], ["As", "6c", 0, 0, 0.2692]], "relaxed_in": "r²SCAN+rVV10", "starting_structure": "a calculated one from the Alexandria database"}, "values": {"r²SCAN_gap_without_the_coupling_eV": 1.38, "r²SCAN_gap_with_the_coupling_eV": 1.3, "valence_top_at": "Γ", "conduction_bottom_at": "Γ", "valence_spin_splitting_meV": 0, "valence_spin_splitting_coefficient_α_eV_Å": 0, "conduction_spin_splitting_meV": 0, "conduction_spin_splitting_coefficient_α_eV_Å": 0}, "ground_state": {"method": "r²SCAN+rVV10", "program": "dft", "energy_above_hull_meV_per_atom": 19, "magnetic_order": "none"}, "notes_on_the_results": {"notes": ["Without the coupling, neither edge is a threefold level that lies clear of the other bands, so no split-off energy is given."]}, "run_times": {"this_property": ["r²SCAN single point, 2 runs (8 atoms): 6 s (64 k-points) and 11 s (242 k-points) on 4 vCPUs (Intel Xeon).", "r²SCAN single point with band energies, 2 runs (8 atoms, 64 k-points): 5 s (bands at 3 k-points) and 9 s (bands at 48 k-points) on 4 vCPUs (Intel Xeon).", "r²SCAN+SOC single point with band energies (8 atoms, 64 k-points, with a search for the band edges over many further k-points): 10 s on 16 vCPUs (Intel Xeon).", "Together these used 4.7 vCPU-minutes."]}}